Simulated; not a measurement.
{"formula": "TiCuSn", "space_group": "P6_3mc", "property": "relaxed structure and formation energy", "method": {"name": "r²SCAN", "program": "dft", "known_error": "On alloys and other crystals with few anions or none in our tests, it missed measured formation enthalpies by 0.05 eV per atom and volumes by 1.5% on average."}, "notes": ["A learned potential took the relaxation's first steps, and DFT finished it. No distortion of lower symmetry was looked for, except any that an order of spins or orbitals brings, so the crystal may be unstable against one.", "The values with spin–orbit coupling rest on a further run, with no atom moved and the spins started along c. All the others leave it out.", "The hull is built from a list of measured and predicted phases of these elements, in the same method. Most of those were relaxed by a learned potential and then loosely by DFT, which in a few left the potential's cell as it was.", "In our tests the cohesive energies of 22 transition metals missed by 0.4 eV per atom on average, and a compound carries its elements' errors in proportion.", "The states at the Fermi level are averaged over about 0.1 eV.", "The formation energy is relative to ω-Ti (lower in r²SCAN than its usual form), fcc Cu and grey Sn.", "r²SCAN puts grey tin, the reference for Sn, about 0.1 eV per atom too far below white tin, the metal (against the real difference in Mehl et al., arXiv:2010.07168). So a metal's formation energy can be about 0.1 eV too high for each Sn atom, as our fit to measured intermetallics also finds, with a wide scatter. That changes its energy above the hull only where elemental Sn is a competing phase."], "caution": "Some of these results are doubtful; see the notes after them.", "structure": {"cell": {"a": 4.367, "c": 6.1}, "sites": [["Ti", "2a", 0, 0, 0], ["Cu", "2b", "1/3", "2/3", 0.2004], ["Sn", "2b", "1/3", "2/3", 0.7567]], "relaxed_in": "r²SCAN", "before_relaxation": {"source": "a calculated one from the Materials Project", "space_group": "P6_3mc", "cell": {"a": 4.389, "c": 6.006}, "sites": [["Ti", "2a", 0, 0, 0], ["Cu", "2b", "1/3", "2/3", 0.2188], ["Sn", "2b", "1/3", "2/3", 0.7551]]}}, "values": {"formation_energy_eV_per_atom": -0.237, "energy_above_hull_meV_per_atom": 8, "cohesive_energy_eV_per_atom": 4.18, "band_gap_eV": 0.0, "states_at_fermi_level_per_eV_per_atom": 0.39, "unenhanced_sommerfeld_coefficient_mJ_per_K2_per_mol_of_atoms": 0.92, "density_g_per_cm3": 7.59, "volume_Å3_per_atom": 16.79, "magnetic_order": "antiferromagnetic", "kind_of_order_is_decided_in_this_method": false, "net_moment_μB_per_formula_unit": 0.0, "formation_energy_with_spin_orbit_eV_per_atom": -0.236, "band_gap_with_spin_orbit_eV": 0.0, "states_at_fermi_level_with_spin_orbit_per_eV_per_atom": 0.39, "dimensions_of_bonding": 3, "is_polar": true, "nearest_neighbours_Å": {"Cu–Sn": 2.54, "Ti–Cu": 2.8}, "neighbours": {"Ti": "6 Cu (3 at 2.80 and 3 at 3.11 Å), 6 Sn (3 at 2.93 and 3 at 2.97 Å) and 2 Ti at 3.05 Å", "Cu": "4 Sn (3 at 2.54 and 1 at 2.71 Å) and 6 Ti (3 at 2.80 and 3 at 3.11 Å)", "Sn": "4 Cu (3 at 2.54 and 1 at 2.71 Å) and 6 Ti (3 at 2.93 and 3 at 2.97 Å)"}, "shortest_distances_of_other_pairs_Å": {"Cu–Cu": 3.96, "Sn–Sn": 3.96}, "lowest_mixture_of_other_formulas": [{"formula": "Ti6Sn5", "space_group": "P6_3/mmc", "share_of_atoms": 0.458, "formation_energy_eV_per_atom": -0.397, "structure_is_from": "the Materials Project"}, {"formula": "Cu", "share_of_atoms": 0.333}, {"formula": "Ti2Sn3", "space_group": "Cmce", "share_of_atoms": 0.208, "formation_energy_eV_per_atom": -0.303, "structure_is_from": "the Materials Project"}], "energy_above_that_mixture_meV_per_atom": 8}, "notes_on_the_results": {"notes": ["Another structure of this formula, one built by analogy with a form of ZrCuSn, in space group P6_3/mmc, lies 4 meV per atom above the crystal, which counts as a tie, and has nearly the same volume.", "The relaxed crystal is itself among the listed phases, one from the Materials Project, and the Materials Project or the COD lists a sample in its space group.", "The magnetic order is undecided, since the lowest states are too close to rank with confidence. Only some starts reach its moments, and DFT often gives such a metal moments that the real one lacks, so this one's may not be real."]}, "run_times": {"relaxation_and_ground_state": ["r²SCAN single point, 11 runs: from 4 s (6 atoms, 384 k-points, light settings) to 87 s (12 atoms, 192 k-points, spin-polarised, light settings) on 4 vCPUs (AMD EPYC), summing to 7.4 min.", "r²SCAN single point, 2 runs (12 atoms, spin-polarised): 30 s (192 k-points, light settings) and 48 s (576 k-points) on 16 vCPUs (AMD EPYC).", "r²SCAN relaxation (6 atoms, 486 k-points, 6 steps): 52 s on 4 vCPUs (AMD EPYC).", "r²SCAN single point with band energies (12 atoms, 576 k-points, bands at 212 k-points, spin-polarised): 2.6 min on 16 vCPUs (AMD EPYC).", "r²SCAN single point with density of states (12 atoms, 108 k-points, 864-point k-mesh for the density of states, spin-polarised): 52 s on 16 vCPUs (AMD EPYC).", "r²SCAN+SOC single point with density of states (12 atoms, 108 k-points, 864-point k-mesh for the density of states): 5.8 min on 16 vCPUs (AMD EPYC).", "Together these used 3.4 vCPU-hours."]}}